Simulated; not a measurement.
{"formula": "Sr4SnBiO", "space_group": "Cmcm", "property": "orbital make-up of the electronic states", "method": {"name": "r²SCAN+rVV10, with Löwdin's projections of the states", "program": "our DFT code", "known_error": "In our tests on 61 crystals, our DFT code and VASP agreed within 0.05 eV on a centre and 1 point on a share nine times in ten, but another choice of orbitals often changes a share by 10 to 60% of itself, and typically moves a centre by 0.1 eV, or by 0.3 for an early metal's d and 0.7 for a metal's p."}, "notes": ["Our DFT code projects the states on free atoms' orbitals, made orthogonal by Löwdin's method, and our own script averages over energy, so counts and shares are approximate.", "A shell's centre is the mean energy of the middle 80% of its filled states, over all its element's atoms, and its marks are the means around their 10% and 90% points. Its count includes its share of the bonds, so a formally empty shell has one too.", "What a shell has below the lowest energy that is counted, as in the 2s bands of N, O and F, is left out, so its count can be short.", "Energies are from the Fermi level, and states are counted down to −12 eV, or −17 for Sn 5s and Bi 6s. A shell may have gaps between its marks, so its centre is a mean and needn't be a level. Weight in a distant band can pull a mark far out, and the centre too.", "Densities of states are of both spins, and are converged to about 5%, except beside narrow peaks and in dips. Those at the Fermi level are averaged over about 0.1 eV, so beside a steep edge they take in its tail.", "The rest of the states lies in shells that aren't named, such as most elements' outer s, or in no orbital, as between the atoms. Most metals' empty p shells aren't projected on, so their neighbours' counts and shares take in part of that weight.", "The empty d shell of Sr is projected on for the shares, and not for the counts.", "The d shell of Sr is wide enough to take in part of the neighbours' states, so its weight at the Fermi level can be too high.", "These states are calculated without spin–orbit coupling, which would split Bi 6p and Sn 5p."], "caution": "The crystal's structure or ground state is in some doubt; see the notes after the results.", "structure": {"cell": {"a": 7.118, "b": 17.226, "c": 7.103}, "sites": [["Sr", "4c", 0, 0.0844, 0.25], ["Sr", "4c", 0, 0.4155, 0.25], ["Sr", "8d", 0.25, 0.25, 0], ["Sn", "4c", 0, 0.887, 0.25], ["Bi", "4c", 0, 0.6122, 0.25], ["O", "4c", 0, 0.2493, 0.25]], "relaxed_in": "r²SCAN+rVV10", "starting_structure": "a calculated one from the Alexandria database"}, "values": {"filled_shells": {"Sn 5s": {"electrons_per_atom": 1.7, "centre_eV": -6.36, "lower_mark_eV": -6.6, "upper_mark_eV": -5.6}, "Sn 5p": {"electrons_per_atom": 4.1, "centre_eV": -0.68, "lower_mark_eV": -1.8, "upper_mark_eV": -0.2}, "Bi 6s": {"electrons_per_atom": 1.8, "centre_eV": -9.91, "lower_mark_eV": -10.0, "upper_mark_eV": -9.7}, "Bi 6p": {"electrons_per_atom": 4.9, "centre_eV": -1.34, "lower_mark_eV": -2.1, "upper_mark_eV": -0.5}, "O 2p": {"electrons_per_atom": 5.4, "centre_eV": -3.26, "lower_mark_eV": -3.7, "upper_mark_eV": -2.5}}, "states_at_the_fermi_level_per_eV_per_atom": 0.52, "mean_states_per_eV_per_atom_in_ranges_from_the_fermi_level": {"−1.5 to 0 eV": 0.73, "−0.3 to 0 eV": 0.49, "0 to 0.3 eV": 0.41, "0 to 1.5 eV": 0.097}, "shares_at_the_fermi_level_percent": {"Sn 5p": 56, "Sr 4d": 26, "Bi 6p": 11, "O 2p": 1, "the rest": 5}, "states_at_the_fermi_level_per_eV_per_atom_of_its_element": {"Sr 4d": 0.24, "Sn 5s": 0.013, "Sn 5p": 2.04, "Bi 6s": 0.003, "Bi 6p": 0.4, "O 2p": 0.028}}, "ground_state": {"method": "r²SCAN+rVV10", "program": "our DFT code", "energy_above_hull_meV_per_atom": 97, "magnetic_order": "antiferromagnetic", "kind_of_order_is_decided_in_this_method": false}, "notes_on_the_results": {"notes": ["Within 1.5 eV of the Fermi level the density of states, per eV and atom and averaged over about 0.1 eV, is highest (1.24) at −0.45 eV. It stays above half of that from −0.78 to −0.28 eV. Unaveraged, it is under 0.002, as in a gap or a very light band, from about +0.53 to +1.28 eV.", "The remaining notes are on the crystal's structure and ground state.", "The magnetic order is undecided, since the lowest states are too close to rank with confidence. Only some starts reach its moments, and DFT often gives such a metal moments that the real one lacks, so this one's may not be real.", "Spin–orbit coupling takes the ground state's largest spin moment from 0.19 to 0.12 μB."]}, "run_times": {"this_property": ["Our DFT code, r²SCAN+rVV10 single point with density of states, 2 runs (28 atoms, 75 k-points, 360-point k-mesh for the density of states, spin-polarised): 4.3 to 6.9 min each on 16 vCPUs (AMD EPYC).", "Of these, the runs added for the analysis of the shells (methods run: r²SCAN+rVV10) used 1.8 vCPU-hours.", "Of these, the runs added for the analysis of the Fermi level (methods run: r²SCAN+rVV10) used 69 vCPU-minutes.", "A calculation may also rest on runs that weren't added for it."]}}